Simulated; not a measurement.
{"formula": "Cs3AgF6", "space_group": "I4/mmm", "property": "refractive index and optical absorption", "method": {"name": "r²SCAN by independent particles, moved to HSE06's gap, without excitons, local fields, phonons or spin–orbit coupling", "program": "dft", "known_error": "In our tests on 54 crystals with direct gaps over 1.2 eV, it missed the refractive index measured below the gap by 3% on average, while Abbe numbers were about a quarter too high, and absorption near the edge was often only half the measured."}, "notes": ["The onsets share the error of HSE06's gap. In our one test on a compound with trivalent Cu, Ag or Au, the mixed-valent AgO, HSE06's gap was a few tenths of an eV narrower than the measured one, though it often overstates other metals' gaps between d levels.", "Coordinates of k are in the reciprocal axes of the conventional cell.", "The remaining notes are on the crystal's structure and ground state.", "In our tests on oxides and fluorides of Cu or Ag that is beyond divalent, the gap in r²SCAN was typically 45 to 65% narrower than HSE06's, which may itself be too wide."], "caution": "Some of these results are doubtful; see the notes after them.", "structure": {"cell": {"a": 6.286, "c": 11.143}, "sites": [["Cs", "2a", 0, 0, 0], ["Cs", "4d", 0, 0.5, 0.25], ["Ag", "2b", 0, 0, 0.5], ["F", "4e", 0, 0, 0.2599], ["F", "8j", 0.1942, 0.5, 0]], "relaxed_in": "r²SCAN", "starting_structure": "a calculated one, made by putting other elements into a structure from the Materials Project or the Crystallography Open Database and relaxing it with the learned potential PET-OMat"}, "values": {"refractive_index_at_long_wavelengths": 1.61, "electronic_permittivity": 2.6, "refractive_index_at_589_nm": 1.67, "refractive_index_at_589_nm_by_polarisation": {"across c": 1.75, "along c": 1.51}, "birefringence_at_long_wavelengths": 0.172, "birefringence_at_589_nm": 0.239, "abbe_number": null, "onset_of_direct_absorption_at_1_per_μm_eV": 2.35, "onset_above_band_gap_eV": 0.3, "onset_of_direct_absorption_at_10_per_μm_eV": 4.72, "direct_absorption_at_589_nm_per_μm": 0, "efficiency_of_an_ideal_solar_cell_0.5_μm_thick_by_direct_absorption_percent": 11.7}, "ground_state": {"method": "r²SCAN", "program": "dft", "energy_above_hull_meV_per_atom": 23, "magnetic_order": "none"}, "notes_on_the_results": {"notes": ["Every transition is moved up by 1.46 eV, which makes the least direct gap 2.19 eV, as in HSE06. The band gap in HSE06 is 2.06 eV, and without phonons nothing is absorbed between the two.", "The transition across r²SCAN's least direct gap, at a point near k = (0, 0, 0.56), is forbidden or nearly so: its Kane energy 2|p|²/m is under 0.01 eV. The first transition at that point whose mean Kane energy is 1 eV or more lies 2.56 eV higher.", "Some polarisation reaches 1 per μm at 2.31 eV, and each has done so by 3.23 eV. But they don't all reach it at once until 7.48 eV. By axis, it is first reached at 2.31 eV across c and 3.22 eV along c.", "Up to 9 eV, the mean ε₂, smoothed by 0.1 eV, has peaks of 0.37 at 2.7 eV, 1.9 at 5.1 eV and 2.0 at 5.9 eV.", "The mean index rises by 0.0471 from 656 to 486 nm, for an Abbe number of 14.3, which doesn't count, since the crystal absorbs at or near those wavelengths.", "Sunlight (AM1.5G) offers 13.3 mA/cm² above the band gap of 2.06 eV, of which a film 500 nm thick on a mirror, with no reflection at its front, absorbs 7.3 by direct transitions. With only the radiative loss of a perfect absorber with that gap, a film's efficiency would be 11.7%. That is as uncertain as the absorption near the edge.", "The shift exceeds the gap that it corrects, so the strength of the absorption near the edge is uncertain.", "In hindsight, the test on AgO probably shows no error of HSE06's."]}, "run_times": {"this_property": ["HSE06 single point with band energies (10 atoms, 75 k-points, bands at 5 k-points): 12 s on 16 vCPUs (AMD EPYC).", "r²SCAN single point with independent-particle optics (10 atoms, 144 k-points, 36-point k-mesh for the optics, 86 bands, k·p interpolation between the k-points): 50 s on 4 vCPUs (Intel Xeon).", "r²SCAN single point with independent-particle optics (10 atoms, 144 k-points, 1 k-point for the optics, 15 empty bands): 21 s on 4 vCPUs (Intel Xeon).", "Together these used 7.9 vCPU-minutes."]}}